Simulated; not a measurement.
{"formula": "Ba2ZnBiSb", "space_group": "Cmc2_1", "property": "spin–orbit splittings at the band edges", "method": {"name": "r²SCAN with spin–orbit coupling", "program": "dft", "known_error": "In our tests on 11 semiconductors with no atom heavier than tellurium, r²SCAN's split-off energies were typically 5% under the measured ones (in Carrier and Wei, arXiv:cond-mat/0403409), while its gaps are usually too narrow, and its spin splittings have had only one test against measurement (Sakano et al., arXiv:1205.3005)."}, "notes": ["The bands, and so the gap, were made self-consistent with spin–orbit coupling, with no atom moved.", "Coordinates of k are in the reciprocal axes of the conventional cell.", "The remaining notes are on the crystal's structure and ground state.", "The ground state's two gaps alone don't show whether spin–orbit coupling has inverted the bands.", "Without spin–orbit coupling, the gap in r²SCAN+rVV10 of a compound of Pb, Bi or Po can be far wider than the real one, as it is in PbTe and Bi₂Te₃.", "With spin–orbit coupling a gap in r²SCAN+rVV10 is usually too narrow, unless the bands are inverted, so it needn't be nearer the real one than the gap without."], "caution": "Some of these results are doubtful; see the notes after them.", "structure": {"cell": {"a": 4.851, "b": 18.226, "c": 8.313}, "sites": [["Ba", "4a", 0, 0.0302, 0], ["Ba", "4a", 0, 0.2066, 0.307], ["Zn", "4a", 0, 0.4148, 0.1421], ["Bi", "4a", 0, 0.1629, 0.7134], ["Sb", "4a", 0, 0.4379, 0.7938]], "relaxed_in": "r²SCAN+rVV10", "starting_structure": "a calculated one from the Open Quantum Materials Database"}, "values": {"r²SCAN_gap_without_the_coupling_eV": 0.39, "r²SCAN_gap_with_the_coupling_eV": 0.13, "valence_top_at": "near k = (0, 0.04, 0)", "conduction_bottom_at": "near k = (0.01, 0.01, 0)", "valence_spin_splitting_meV": 39, "valence_spin_splitting_coefficient_α_eV_Å": 1.4, "conduction_spin_splitting_meV": 31, "conduction_spin_splitting_coefficient_α_eV_Å": 1.3}, "ground_state": {"method": "r²SCAN+rVV10", "program": "dft", "energy_above_hull_meV_per_atom": 60, "magnetic_order": "none"}, "notes_on_the_results": {"notes": ["In so narrow a gap the coupling may have inverted the bands, which this calculation doesn't check.", "r²SCAN's gap with the coupling, 0.13 eV, is well under HSE06's with spin–orbit coupling, 0.23, which can make the spin splittings many times too large.", "Without the coupling, the valence edge at Γ has three levels within 217 meV. With it, the second pair of levels there lies 169 meV lower than the first, and the third 774 meV lower. The closest fit to one threefold level has a split-off energy of 672 meV. That doesn't count as a value, since the coupling may have carried them past the other edge.", "Without the coupling, the conduction edge isn't a threefold level that lies clear of the other bands, so it gets no split-off energy.", "Spins at the valence edge: the band's two branches lie 39 meV apart. The edge lies 0.014 Å⁻¹ from Γ, where time reversal makes them meet, and 9.0 meV higher than the band there. Near Γ they part by 2αk, with a linear coefficient α of 1.37 eV Å along [0 1 0], 0.91 along [1 0 0], and next to nothing at right angles to both. The spins circle round the point at right angles to k, in Rashba's pattern. Their component along any one axis makes up at most 53% of their squared length, with each direction of k weighted by its splitting squared. Rashba's pattern makes up 100% of the spins' squared length, with the same weights.", "Spins at the conduction edge: the band's two branches lie 31 meV apart. The edge lies 0.014 Å⁻¹ from Γ, where time reversal makes them meet, and 9.0 meV lower than the band there. Near Γ they part by 2αk, with a linear coefficient α of 1.26 eV Å along [1 0 0], 0.66 along [0 1 0], and next to nothing at right angles to both. The spins circle round the point at right angles to k, in Rashba's pattern. Their component along any one axis makes up at most 83% of their squared length, with each direction of k weighted by its splitting squared. But the spin–orbit field that splits the branches keeps less to one axis than the spins do, since they follow it more fully along some axes than along others. The field's share, which is the largest α² over the sum of α² along α's three principal axes, is 78%, and counts as the overall share. Rashba's pattern makes up 88% of the spins' squared length, with the same weights."]}, "run_times": {"this_property": ["r²SCAN single point, 2 runs (10 atoms): 11 s (24 k-points) and 24 s (144 k-points) on 4 vCPUs (AMD EPYC).", "r²SCAN single point with band energies (10 atoms, 60 k-points, bands at 102 k-points): 23 s on 16 vCPUs (AMD EPYC).", "r²SCAN single point with band energies (10 atoms, 60 k-points, bands at 11 k-points): 22 s on 4 vCPUs (AMD EPYC).", "r²SCAN+SOC single point with band energies (10 atoms, 48 k-points, with a search for the band edges over many further k-points): 50 s on 16 vCPUs (AMD EPYC).", "Together these used 23 vCPU-minutes."]}}